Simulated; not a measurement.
{"formula": "Zn4P6N12S", "space_group": "I-43m", "property": "point defect", "of": {"defect": "S vacancy"}, "method": {"name": "r²SCAN supercell at one k-point, searched from several starting structures in PBEsol, corrected for its size, and set against HSE06's band edges", "program": "VASP 6.6.1, with our DFT code for the band edges and the permittivity, and pydefect 0.10.1 for the correction", "known_error": "Seven anion vacancies' levels were 0.6 eV from measured ones on average; formation energies were 0.5 eV off for Schottky and Frenkel pairs, nearly all in halides, and a like calculation of neutral oxygen vacancies was 0.8 eV off."}, "notes": ["The remaining notes are on the crystal's structure and ground state.", "The gap in r²SCAN is typically 20 to 30% too narrow, by our tests."], "caution": "Some of these results are doubtful; see the notes after them.", "structure": {"cell": {"a": 8.176}, "sites": [["Zn", "8c", 0.1658, 0.1658, 0.1658], ["P", "12d", 0.25, 0.5, 0], ["N", "24g", 0.1401, 0.1401, 0.41], ["S", "2a", 0, 0, 0]], "relaxed_in": "r²SCAN", "starting_structure": "a calculated one from the Materials Project"}, "values": {"host_band_gap_eV": 5.83, "stable_charges": [2, 0, -2], "further_charges_may_be_stable": true, "transition_levels": [{"charges": "+2/0", "above_valence_band_eV": 2.65, "below_conduction_band_eV": 3.18}, {"charges": "0/-2", "above_valence_band_eV": 4.23, "below_conduction_band_eV": 1.6}], "formation_energy_with_fermi_level_at_valence_band_top_eV": {"+2": -2.08, "+1": 0.84, "0": 3.21, "-1": 7.51, "-2": 11.67}, "formation_energy_with_fermi_level_in_mid_gap_eV": 3.21, "growth_for_these_energies": {"chemical_potentials_from_elements_at_0_K_eV": {"S": -1.77}, "in_equilibrium_with": ["solid ZnS from the Materials Project", "solid ZnP₂ from the Materials Project", "solid Zn₃P₂ from the Materials Project"]}, "opposite_growth": {"chemical_potentials_from_elements_at_0_K_eV": {"S": -0.97}, "in_equilibrium_with": ["elemental P", "solid ZnS from the Materials Project", "solid ZnP₂ from the Materials Project"], "adds_to_formation_energy_eV": 0.8}, "capture_of_a_carrier": {"charge_before": 1, "captures": "hole", "zero_phonon_line_eV": 2.91, "relaxation_energy_eV": 1.5, "mean_phonon_energy_meV": 31, "huang_rhys_factor": 48.3, "classical_barrier_to_nonradiative_capture_eV": 0.34, "emission_peak_if_radiative_eV": 1.42, "emission_width_at_300_K_eV": 0.69}}, "ground_state": {"method": "r²SCAN", "program": "our DFT code", "energy_above_hull_meV_per_atom": 0, "magnetic_order": "none"}, "notes_on_the_results": {"notes": ["Charges from +2 to −4 were calculated, in a supercell of 92 atoms whose images lie 11.6 Å apart. There, at one mean-value k-point, away from Γ, VASP relaxed 20 defect structures with PBEsol, and then, with r²SCAN, the best at each charge that the defect held. A relaxation stops, often at its first step in the second functional, once it is predicted to gain under 4 meV more in the first or 8 meV in the second, and that gain is counted. One that runs out of steps may have up to 50 meV left. The size correction (after Kumagai and Oba) uses a static permittivity of 8.1.", "Aligned by the mean electrostatic potential, HSE06's valence-band top lies 0.68 eV below r²SCAN's, and its conduction-band bottom 0.34 eV above r²SCAN's, whose gap is 4.81 eV with the supercell's settings. Unless it is said below, a deep level stays put while those edges move, so its depth changes by that edge's shift.", "The level (+2/0) takes more than one electron at once (negative U), and there the charge +1 lies 0.27 eV higher. The level (0/−2) takes more than one electron at once, but there the charge −1 lies 0.07 eV higher, so near that a negative U isn't shown.", "At a charge of +2, its 4 nearest Zn (at first 2.35 Å away) move about 0.65 Å outwards. At a charge of 0, its 4 nearest Zn (at first 2.35 Å away) move about 0.1 Å inwards. At a charge of −2, its 4 nearest Zn (at first 2.35 Å away) move about 0.45 Å inwards. At a charge of −3, with one unpaired electron and 73% of the atoms' spin on four Zn, one Zn atom nearby moves 1.2 Å towards the site, and then has 2 N at 2.33 to 2.65 Å and 2 Zn at 2.45 to 2.49 Å, while one other Zn atom moves 1.2 Å towards the site. At a charge of −4, one Zn atom nearby moves 1.5 Å towards the site, and then has 3 Zn at 2.44 to 2.64 Å and 3 N at 2.74 to 2.93 Å, while one other Zn atom moves 1.5 Å towards the site.", "By these energies the crystal can't form from N₂ at 1000 K and 1 bar (−1.03 eV for N), so the growth that needs the least of that gas is taken, whether or not it is the best.", "At a charge of +1 the defect can capture a hole from the valence-band top, which frees 2.91 eV. The atoms then move, by 7.4 amu^½ Å in mass-weighted distance, and give 1.50 eV to phonons, so the emission peaks at 1.42 eV. Of that relaxation, 0.31 eV is the correction for the cell's size, mostly for the ions' polarisation beyond it. The motion and its forces are only those within the cell. By the forces that set off that motion, the phonons' mean energy is 31 meV, and so the Huang–Rhys factor is 48. That makes the band 0.51 eV wide at half its height in the cold, and 0.69 eV at 300 K. The two states' parabolas cross 0.34 eV up, which is the classical barrier to capture without light. Any error in HSE06's gap passes into these energies. This capture is at the level (+2/+1), 2.91 eV above the valence-band top and 2.91 eV below the conduction-band bottom. That isn't among the levels above, since the state at a charge of +1 misses being stable by 0.27 eV where it comes nearest. In that state, with one unpaired electron and 58% of the atoms' spin on four Zn, its 4 nearest Zn (at first 2.35 Å away) move about 0.2 Å outwards. Stiff modes rule the phonons' mean energy, so the Huang–Rhys factor is a lower bound. The hole is taken from its band's edge, though by this method it first traps itself in this crystal, by perhaps 0.22 eV, which would lower the zero-phonon line by as much. In our tests in GaN, this method's emission peaks were 0.15 to 0.9 eV too low.", "At a charge of −3 or −4 the defect has more electrons than its kind usually holds. The extra electrons may be trapped on the host's atoms beside it, and no run shows whether they would be lower if trapped far away.", "A charge more negative than −2 would be unusual for this defect, and isn't counted. Whether a charge more negative than −2 is stable isn't known, since that turns on an energy that this method can't give.", "These numbers aren't settled, and are only for information. With the Fermi level at the valence-band top, the formation energy came out at 16.71 eV at a charge of −3 and 22.15 eV at −4. Counted from the valence-band top, the runs put the level (−2/−3) at 5.04 eV and the level (−3/−4) at 5.44 eV.", "With the Fermi level less than 1.04 eV above the valence-band top its energy is below zero, so it would form until it had pushed the Fermi level back.", "Only the nearest neighbours are listed, so longer bonds may be left out. HSE06 often makes so wide a gap too narrow, by a few tenths of an eV or, in the widest, by over 2 eV, so levels may lie further from one edge or both than is given, and one just inside the true gap may be missed. The edges' error also passes into the formation energies of charged states, and of those with a shallow or localised carrier."]}, "run_times": {"this_property": ["Our DFT code, r²SCAN single point (23 atoms, 32 k-points): 10 s on 4 vCPUs (AMD EPYC).", "Our DFT code, HSE06 single point with band energies (23 atoms, 3×3×3 k-mesh, bands at 4 k-points): 62 s on 16 vCPUs (AMD EPYC).", "Our DFT code, r²SCAN single point with band energies (23 atoms, 4×4×4 k-mesh, bands at 4 k-points): 13 s on 4 vCPUs (AMD EPYC).", "Our DFT code, r²SCAN DFPT Γ-point phonons, permittivity and Born charges with their ground state (23 atoms, 32 k-points, further k-points of its own for the field's response): 43 s on 16 vCPUs (AMD EPYC).", "pydefect, finite-size charge corrections, 25 runs: 1 to 3 s each on 4 vCPUs, summing to 52 s.", "Its runs, timed or not, include those on the perfect crystal, and any on an element, but not those behind its hull of competing phases."]}}